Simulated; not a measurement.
{"property": "capture of carriers at a defect's level", "host": "monoclinic HfO₂", "formula": "HfO2", "space_group": "P2_1/c", "defect": "Sn on a site of Hf next to an interstitial Cu", "symbol": "Sn_Hf–Cu_i", "level": "(+2/+1)", "series": ["Capture at the levels of Sn_Hf–Cu_i in monoclinic HfO₂", "Capture at the (+2/+1) level of Sn_Hf in monoclinic HfO₂, alone and with a neighbouring defect", "Capture at the (+2/+1) level of Cu_i in monoclinic HfO₂, alone and with a neighbouring defect"], "method": "Every value is calculated by DFT, and not measured, in our plane-wave PAW DFT code. Each is under its method's name: the screened hybrid HSE06; DD-r²SCAN, which is r²SCAN with a share of 1/ε∞ = 0.22 of unscreened exact exchange; the middle-range hybrid HISS; or plain r²SCAN, whose gap is too narrow. The cell has 144 sites, on r²SCAN's lattice, with one mean-value k-point and smooth cutoffs centred on 510 eV (HSE06 and HISS) and 540 eV (DD-r²SCAN and r²SCAN). Each charge's start came from a search of many sites, shapes and spins in r²SCAN and HSE06, on an earlier build. HSE06 relaxed those starts. To find two states that a downhill path joins, one charge's structure is then given the other charge and relaxed. Each method relaxed both states at those spins, and followed each along the line through the minima, with closed shells kept unpolarised. Lower electronic states were searched for at both minima's structures, and not at the other points. The points take a looser SCF tolerance than the default, which moved a test's energy by under 0.2 meV. Where the carrier leaves its orbital on the defect, the difference of the two curves is extended as a straight line. Levels have Kumagai and Oba's correction (Phys. Rev. B 89, 195205), and count from that method's own band edges. The ions beyond the cell are added, as a second vibration that a point charge displaces, to the relaxation energies, Huang–Rhys factors, light, barriers and cross-sections. Cross-sections follow Alkauskas, Yan and Van de Walle (Phys. Rev. B 90, 075202), on each method's anharmonic curves. All take HSE06's electron–phonon coupling with the bands within 26 meV of the edge, uncorrected for the cell's charge, and a point charge's Sommerfeld factor at HSE06's harmonic mean mass. That analysis is by our own code. There is no spin–orbit coupling, dispersion term, vibrational entropy or narrowing of the gap by vibrations.", "lab_check": {"result": "This kind missed most of the marks that were set before it was compared with measurements. Only its levels passed. The figures are HSE06's, mostly for Si, Ge and GaN, and no gate oxide or silicon nitride was checked.", "levels": "Passed in HSE06 and DD-r²SCAN, and missed in the other two. 55 of 57 were found, and missed by 0.13 eV on average (10% of the gap), and by up to 0.67. DD-r²SCAN's missed by 0.13, HISS's by 0.18 and r²SCAN's by 0.28. Differences within a host missed by 0.14 eV, which is 90% of their mean size, though those over 0.2 eV had the right sign in 93% of pairs. The only three in oxides (Ga₂O₃ and ZnO) were all about 0.4 eV too shallow (34 to 71% of their depth). HSE06's gaps of GaN and AlN are 8% too narrow, and the other hybrids' 5 to 16% too wide. Oxides' gaps may be further off.", "relaxation_energies": "Missed. 20 were too large by 0.17 eV on average (53% of the measured mean), as an offset and not a factor, and the other hybrids' were larger still. In GaN about 0.07 eV of that comes from how the measured ones are defined. Changes within a host were good to 28%, and those over 0.1 eV had the right sign in 96% of pairs. Ten phonon energies were 37% too low, largely as they leave out the ions beyond the cell.", "light": "Missed. All 16 energies were too low, by 0.45 eV on average (17%; DD-r²SCAN's missed by 12% and HISS's by 11%) and by up to 1.3 in ZnO, though changes over 0.2 eV within a host all had the right sign. Ten widths in GaN were within 11% on average, but their order was unreliable.", "cross_sections": "Missed badly. 30 of 44 got a value. The 16 that release under three times their relaxation energy were off by a median factor of 10, and by up to 10⁵. The other 14 were off by a median factor of about 6,000, and by up to 10¹⁰ or more, nearly all too low, as were all 7 at attractive centres.", "barriers": "Missed. The cross-sections' own had a value for only 11, which missed by 0.02 eV on average, or as much as their size. Of the 16 classical barriers on the curves, 8 were under 0.1 eV, and the rest were 0.12 to 2.3 eV. So a high barrier or a small cross-section here doesn't show that the real capture is slow."}, "known_error": "A random sample, of 69 levels of 25 defects, was repeated in HSE06 in a cell about twice as large, at one k-point. In gaps over 2 eV the levels moved by 0.3% of the gap on average, the relaxation energies by 1.5% of their mean and the barriers by 5% of theirs. In narrower gaps those were 1.3%, 7% and 27%, the last mostly in a few cases. Cross-sections typically moved under twofold, but at worst by over 10⁵ (in Ge). By the later, fuller set of those repeats, about one in nine distances between the minima, and one in seven Huang–Rhys factors, moved by 10% or more. Searching 26 crossings in all coordinates changed their barriers by about 20% of their mean, and lowered 5 by over 0.1 eV. In a small cell, VASP's HSE06 repeated 172 sums of the two relaxation energies to 0.3% of their mean in the wider gaps, and to 0.5% in the narrower. In one more it ended in another electronic state, and was 55% higher. A barrier that rests on an extended curve is rough. Searching 61 defects again, with three times the random moves, found a lower state at 7 of their 183 stable charges (4%).", "definitions": "Q is the mass-weighted distance along the straight line from the higher charge's minimum (x = 0) to the lower's (x = 1). A charge's relaxation energy is its energy at the other's structure above its own minimum. Its phonon energy is from the cell's curvature along Q about that minimum, and its Huang–Rhys factor counts the phonons in its relaxation. A barrier on the curves is the least classical energy at which the two states meet, with the carrier at its band's edge. Tunnelling or a crossing off the line can make a real activation energy far lower, and a repulsive centre's field adds to it. Marcus's is (released − λ)²/4λ, for the mean relaxation energy λ, where the two are within twofold. A capture is inverted if it releases more than the final charge's relaxation energy. Light's energies are vertical ones, between the level and that band's edge. They're given where they lie in the gap and both charges keep the carrier on the defect, and don't show that it glows. A width is at half height, for a Gaussian. It takes one vibration along the line for all those in the cell, and so is narrower than they would give wherever soft and stiff ones both take part. A cross-section is for direct capture by many phonons alone, into one final structure, and is the coefficient over √(3kT/m), with the density-of-states mass. It leaves out capture through excited or hydrogen-like states, other vibrations, Auger capture and light, so a real one can be far larger. The carrier is taken to be in its band, though many oxides trap holes by themselves. A host's atom between the sites, with an empty site beside it, has sometimes just swung aside by about 1 Å, with its bonds whole. A small v is a vacancy.", "notes_with_values_in_HSE06_unless_they_name_another_method": ["In this host HSE06 traps a hole with no defect, about 0.11 eV from its band's edge. So a defect binds one only by as much as its level is deeper than that.", "Some of these results are doubtful; see the notes after them."], "band_gap_eV": {"HSE06": 5.72, "DD-r²SCAN": 6.58, "HISS": 6.58, "r²SCAN": 4.59}, "level_above_valence_band_eV": {"HSE06": 2.46, "DD-r²SCAN": 3.06, "HISS": 3.0, "r²SCAN": 1.72}, "distance_between_the_minima_u½Å": {"HSE06": 7.73, "DD-r²SCAN": 7.76, "HISS": 7.61, "r²SCAN": 8.21}, "longest_move_of_an_atom_Å": {"HSE06": 0.83, "DD-r²SCAN": 0.84, "HISS": 0.82, "r²SCAN": 0.9}, "part_of_each_relaxation_energy_from_ions_beyond_the_cell_eV": 0.28, "states": [{"charge": 2, "net_spin_μB": 1, "structure_in_HSE06": "One Sn lies on a 7-fold site of Hf, with 7 O at 2.03 to 2.37 Å and 1 Cu at 2.52 Å. One Cu lies between the sites, with 4 O at 1.90 to 1.92 Å, 1 Sn at 2.52 Å and 1 Hf at 2.56 Å. Those two atoms are 2.52 Å apart.", "relaxation_energy_eV": {"HSE06": 1.79, "DD-r²SCAN": 1.86, "HISS": 1.9, "r²SCAN": 1.63}, "phonon_energy_meV": {"HSE06": 21, "DD-r²SCAN": 22, "HISS": 22, "r²SCAN": 21}, "Huang_Rhys_factor": {"HSE06": 74.0, "DD-r²SCAN": 76.0, "HISS": 77.0, "r²SCAN": 68.0}}, {"charge": 1, "net_spin_μB": 0, "structure_in_HSE06": "One Sn lies on a 7-fold site of Hf, with 7 O at 2.04 to 2.57 Å and 1 Cu at 2.53 Å. One Cu lies between the sites, with 5 O at 1.94 to 2.52 Å, 1 Sn at 2.53 Å and 3 Hf at 2.67 to 2.82 Å. Those two atoms are 2.53 Å apart.", "relaxation_energy_eV": {"HSE06": 1.51, "DD-r²SCAN": 1.54, "HISS": 1.63, "r²SCAN": 1.37}, "phonon_energy_meV": {"HSE06": 17, "DD-r²SCAN": 17, "HISS": 17, "r²SCAN": 17}, "Huang_Rhys_factor": {"HSE06": 78.0, "DD-r²SCAN": 79.0, "HISS": 83.0, "r²SCAN": 69.0}}], "electron_capture": {"reaction": "Sn_Hf–Cu_i(+2) + e⁻ → Sn_Hf–Cu_i(+1)", "centre": "attractive", "energy_released_eV": {"HSE06": 3.26, "DD-r²SCAN": 3.52, "HISS": 3.58, "r²SCAN": 2.87}, "Marcus's_barrier_eV": {"HSE06": 0.39, "DD-r²SCAN": 0.49, "HISS": 0.47, "r²SCAN": 0.31}, "emitted_light_eV": {"HSE06": 1.75, "DD-r²SCAN": 1.98, "HISS": 1.95, "r²SCAN": 1.5}, "its_width_at_0_K_eV": {"HSE06": 0.42, "DD-r²SCAN": 0.43, "HISS": 0.44, "r²SCAN": 0.4}, "absorbed_light_that_frees_the_carrier_eV": {"HSE06": 5.06, "DD-r²SCAN": 5.38, "HISS": 5.48, "r²SCAN": 4.5}, "doubts_on_the_cross_section": "With the coupling at Sn_Hf–Cu_i(+2) instead, HSE06 gives under 1e-24 cm². An attractive centre often captures much faster through its hydrogen-like states.", "direct_multiphonon_cross_section_at_300_K_cm²": {"HSE06": 7.5e-22, "DD-r²SCAN": 6.3e-24, "HISS": 2.1e-23, "r²SCAN": 4.9e-20}, "its_range_among_the_hybrids_in_decades": 2.1, "in_HSE06": {"coupling_eV_per_u½Å": 0.041, "coupling_taken_at": "Sn_Hf–Cu_i(+1)", "Sommerfeld_factor_at_300_K": 21.0, "coefficient_at_300_K_cm³_per_s": 7e-15, "cross_section_cm²": {"150 K": 2.4e-22, "450 K": 4.1e-21}, "its_activation_energy_near_300_K_eV": 0.08}}, "hole_capture": {"reaction": "Sn_Hf–Cu_i(+1) + h⁺ → Sn_Hf–Cu_i(+2)", "centre": "repulsive", "energy_released_eV": {"HSE06": 2.46, "DD-r²SCAN": 3.06, "HISS": 3.0, "r²SCAN": 1.72}, "barrier_rests_on_an_extended_curve_in": "r²SCAN", "barrier_on_the_curves_eV": {"r²SCAN": 0.0}, "Marcus's_barrier_eV": {"HSE06": 0.1, "DD-r²SCAN": 0.27, "HISS": 0.22, "r²SCAN": 0.01}, "emitted_light_eV": {"HSE06": 0.66, "DD-r²SCAN": 1.2, "HISS": 1.1, "r²SCAN": 0.09}, "its_width_at_0_K_eV": {"HSE06": 0.4, "DD-r²SCAN": 0.4, "HISS": 0.41}, "absorbed_light_that_frees_the_carrier_eV": {"HSE06": 3.97, "DD-r²SCAN": 4.6, "HISS": 4.62, "r²SCAN": 3.09}, "doubts_on_the_cross_section": "With the coupling at Sn_Hf–Cu_i(+1) instead, HSE06 gives 3.3e-22 cm².", "direct_multiphonon_cross_section_at_300_K_cm²": {"HSE06": 1.2e-19, "DD-r²SCAN": 2.7e-23, "HISS": 2.5e-22, "r²SCAN": 1.4e-17}, "its_range_among_the_hybrids_in_decades": 3.6, "in_HSE06": {"coupling_eV_per_u½Å": 0.0057, "coupling_taken_at": "Sn_Hf–Cu_i(+2)", "Sommerfeld_factor_at_300_K": 0.0014, "coefficient_at_300_K_cm³_per_s": 7.7e-13, "cross_section_cm²": {"150 K": 9.3e-21, "450 K": 5.1e-19}, "its_activation_energy_near_300_K_eV": 0.09}}, "agreement_between_methods": {"the_level_lies": {"in the gap's lower half": "HSE06, DD-r²SCAN, HISS and r²SCAN"}, "the_lower_barrier_on_the_curves_is": {"the hole's": "HSE06, DD-r²SCAN, HISS and r²SCAN"}, "the_electron's_capture_is": {"inverted": "HSE06, DD-r²SCAN, HISS and r²SCAN"}, "the_hole's_capture_is": {"inverted": "HSE06, DD-r²SCAN, HISS and r²SCAN"}, "range_of_λ_among_the_hybrids_as_percent_of_its_mean": 6}, "atoms_in_HSE06": {"orbital_that_takes_the_carrier": "By Löwdin's projections at x = 0.43 and one k-point, which can make like atoms differ, it has 60% on Cu1 (mostly d), 9% on O3 (mostly p), 8% on O1 (mostly p), 8% on O2 (mostly p) and 6% on O4 (mostly p), and 1% on the half of the atoms that is furthest from the defect.", "bonds_and_near_distances_that_change_most_Å_from_+2_to_+1": ["O4–Cu1 1.922 → 2.518", "O8–Cu1 2.571 → 2.003", "Hf3–Cu1 3.261 → 2.760", "O2–Cu1 1.905 → 2.362", "O9–Sn1 2.366 → 2.566", "Hf2–Cu1 2.962 → 2.824"], "columns": "atom | place at x = 0, in Å from the defect's middle | move to x = 1, in Å | moments at x = 0 and 1, in μB | Bader charges likewise", "nearest_atoms": ["Cu1 | 0.91 -0.10 -0.87 | -0.61 -0.26 -0.50 | 0.65 0.00 | 1.11 0.64", "Sn1 | -0.91 0.10 0.87 | 0.18 0.01 0.02 | 0.00 0.00 | 2.59 2.58", "O1 | 1.44 -1.74 -1.67 | 0.07 -0.14 -0.06 | 0.08 0.00 | -1.32 -1.35", "O2 | 0.42 1.54 -0.05 | -0.02 0.04 0.00 | 0.08 0.00 | -1.30 -1.34", "O3 | 0.93 0.73 -2.59 | 0.05 0.13 -0.12 | 0.08 0.00 | -1.33 -1.33", "O4 | 0.97 -0.92 0.87 | 0.04 -0.05 0.09 | 0.08 0.00 | -1.32 -1.35", "O5 | -2.36 1.26 1.69 | 0.09 -0.02 -0.03 | 0.00 0.00 | -1.38 -1.38", "O6 | -0.01 0.78 2.59 | 0.06 0.01 0.06 | 0.00 0.00 | -1.35 -1.36", "O7 | -1.84 -1.42 1.91 | 0.04 0.01 -0.01 | 0.00 0.00 | -1.38 -1.39", "O8 | -1.38 -1.27 -0.68 | 0.00 0.03 -0.01 | 0.00 0.00 | -1.38 -1.36", "O9 | -1.89 1.21 -0.97 | -0.06 0.06 -0.07 | 0.00 0.00 | -1.39 -1.39", "Hf1 | 2.84 -0.32 -2.54 | -0.10 0.02 0.09 | 0.00 0.00 | 2.73 2.74", "Hf2 | -0.35 2.35 -1.96 | 0.01 -0.02 0.01 | 0.00 0.00 | 2.77 2.76", "Hf3 | -0.31 -2.93 -1.96 | 0.03 -0.06 -0.03 | 0.00 0.00 | 2.77 2.73"]}, "curves_in_HSE06": {"columns": "x | Q in u½Å | the cell's energy in eV above its own minimum, of Sn_Hf–Cu_i(+2) | of Sn_Hf–Cu_i(+1). Brackets mark a point that the curve leaves out, as one charge's electrons are changing their state there or before it, and a dash one that wasn't obtained.", "points": ["-0.85 | -6.56 | 2.513 | 4.251", "-0.61 | -4.70 | 1.375 | 3.229", "-0.40 | -3.12 | 0.609 | 2.422", "-0.22 | -1.69 | 0.172 | 1.804", "0.00 | 0.00 | 0.000 | 1.227", "0.14 | 1.10 | 0.062 | 0.925", "0.29 | 2.21 | 0.228 | 0.669", "0.43 | 3.31 | 0.463 | 0.453", "0.57 | 4.42 | 0.735 | 0.274", "0.71 | 5.52 | 1.014 | 0.132", "0.86 | 6.63 | 1.275 | 0.036", "1.00 | 7.73 | 1.509 | 0.000", "1.29 | 9.96 | 2.030 | 0.190", "1.50 | 11.59 | 2.621 | 0.635", "1.71 | 13.25 | (3.506) | 1.432", "1.92 | 14.87 | – | 2.644"]}, "host_crystal": {"primitive_cell_Å": ["5.1136 0.0000 -0.0068", "0.0000 5.1816 0.0000", "-0.8647 0.0000 5.2237"], "supercell_matrix": [[-1, 2, -1], [1, 2, 1], [2, -1, -1]], "nearest_image_Å": 12.4, "means_over_directions_in_r²SCAN": {"optical_permittivity": 4.55, "static_permittivity": 17.6, "mean_longitudinal_optical_phonon_meV": 83}, "masses_of_one_band_and_valley_in_HSE06": {"electron": {"density_of_states": 1.6, "harmonic_mean": 1.3}, "hole": {"density_of_states": 3.1, "harmonic_mean": 2.7}}}, "notes_on_the_results": {"notes_with_values_in_HSE06_unless_they_name_another_method": ["In HSE06, DD-r²SCAN, HISS and r²SCAN an atom moves by over 0.6 Å, so one straight vibration describes the change only roughly."]}, "run_times": ["HSE06 relaxation and search for lower electronic states in our DFT code, 3 runs (145 atoms): 31 to 66 s each on one H100.", "HSE06 in our DFT code: both charges' relaxations, the points of both curves, and the searches for lower electronic states (145 atoms): 333 s on one H100.", "HSE06 relaxation of the perfect supercell, and band edges in the primitive cell, in our DFT code (144 atoms): 19 s on one H200.", "HSE06 electron–phonon couplings with the band edges in our DFT code (145 atoms): 203 s on one H100.", "DD-r²SCAN in our DFT code: both charges' relaxations, the points of both curves, and the searches for lower electronic states (145 atoms): 336 s on one H100.", "DD-r²SCAN relaxation of the perfect supercell, and band edges in the primitive cell, in our DFT code (144 atoms): 17 s on one H200.", "HISS in our DFT code: both charges' relaxations, the points of both curves, and the searches for lower electronic states (145 atoms): 331 s on one H100.", "HISS relaxation of the perfect supercell, and band edges in the primitive cell, in our DFT code (144 atoms): 49 s on one H200.", "r²SCAN in our DFT code: both charges' relaxations, the points of both curves, and the searches for lower electronic states (145 atoms): 1,537 s on 32 vCPUs (Intel Xeon 6975P-C).", "r²SCAN relaxation of the perfect supercell, and band edges in the primitive cell, in our DFT code (144 atoms): 20 s on 32 vCPUs (AMD EPYC)."]}